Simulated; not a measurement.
{"formula": "Ce(CN2)F", "space_group": "Cmcm", "property": "Bader charges", "method": {"name": "r²SCAN, with Bader's analysis of the density", "program": "our DFT code", "known_error": "In our tests on over 100 crystals, our DFT code's and VASP's mean charges of an element differed by 0.01 e in the median, and by about 0.3 e at most, in perchlorates, where our DFT code's match a calculation with all the electrons."}, "notes": ["A Bader charge is not an oxidation state: in a salt it's usually smaller, and in an alloy it also counts how the atoms share the space.", "Our own script averages the atoms' charges, and gives any maximum of the density on a bond between two like atoms of a non-metal or metalloid to those atoms.", "The remaining notes are on the crystal's structure and ground state.", "r²SCAN leaves the 4f electron of trivalent Ce at the Fermi level, which can make an insulator a metal. A partly filled 4f shell has several states in r²SCAN, and a calculation can end in one that is up to 0.1 eV per atom above the lowest.", "r²SCAN can choose the wrong magnetic order, or give one to a crystal that really has none."], "caution": "The crystal's structure or ground state is in some doubt; see the notes after the results.", "values": {"mean_charges_e": {"Ce": 2.22, "C": 1.78, "N": -1.59, "F": -0.81}, "mean_basin_volumes_Å3": {"Ce": 17.3, "C": 5.4, "N": 14.3, "F": 13.3}}, "structure": {"cell": {"a": 3.789, "b": 8.762, "c": 7.796}, "sites": [["Ce", "4c", 0, 0.2752, 0.25], ["C", "4a", 0, 0, 0], ["N", "8f", 0, 0.131, 0.5533], ["F", "4c", 0, 0.5864, 0.25]], "relaxed_in": "r²SCAN", "starting_structure": "a calculated one from the Open Quantum Materials Database"}, "ground_state": {"method": "r²SCAN", "program": "our DFT code", "energy_above_hull_meV_per_atom": 0, "magnetic_order": "antiferromagnetic", "kind_of_order_is_decided_in_this_method": false}, "notes_on_the_results": {"notes": ["The remaining notes are on the crystal's structure and ground state.", "The magnetic order is undecided, since the lowest states are too close to rank with confidence.", "The gap depends on the order: in r²SCAN and on the same k-points, another state, with a net moment of 1.0 μB per formula unit, has a gap that is 0.17 eV narrower.", "Beside the open 4f shell of trivalent Ce, the gap in r²SCAN usually opens at the 4f levels, and one of this size was typically a third of HSE06's in our tests."]}, "run_times": {"this_property": ["Our DFT code, r²SCAN single point with Bader charges (20 atoms, 160 k-points, spin-polarised): 71 s on 16 vCPUs (AMD EPYC)."]}}